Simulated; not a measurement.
{"formula": "Rb2CaPbSb2", "space_group": "Ibam", "property": "orbital make-up of the electronic states", "method": {"name": "r²SCAN+rVV10, with Löwdin's projections of the states", "program": "our DFT code", "known_error": "In our tests on 61 crystals, our DFT code and VASP agreed within 0.05 eV on a centre and 1 point on a share nine times in ten, but another choice of orbitals often changes a share by 10 to 60% of itself, and typically moves a centre by 0.1 eV, or by 0.3 for an early metal's d and 0.7 for a metal's p."}, "notes": ["Our DFT code projects the states on free atoms' orbitals, made orthogonal by Löwdin's method, and our own script averages over energy, so counts and shares are approximate.", "A shell's centre is the mean energy of the middle 80% of its filled states, over all its element's atoms, and its marks are the means around their 10% and 90% points. Its count includes its share of the bonds, so a formally empty shell has one too.", "Energies are from the valence-band top, and states are counted down to −17 eV. A shell may have gaps between its marks, so its centre is a mean and needn't be a level. Weight in a distant band can pull a mark far out, and the centre too.", "The shares of the highest filled and the lowest empty state are means over any states that are degenerate with them. Those within 0.3 eV can differ, since a flatter band nearby can outweigh that state.", "The rest of the states lies in shells that aren't named, such as most elements' outer s, or in no orbital, as between the atoms. Most metals' empty p shells aren't projected on, so their neighbours' counts and shares take in part of that weight.", "The empty d shell of Ca is projected on for the shares, and not for the counts.", "The d shell of Ca is wide enough to take in part of the neighbours' states, so its weight in the filled states can be too high.", "These states are calculated without spin–orbit coupling, which would split Pb 6p, Rb 4p and Sb 5p.", "The remaining notes are on the crystal's structure and ground state.", "Without spin–orbit coupling, the gap in r²SCAN+rVV10 of a compound of Pb, Bi or Po can be far wider than the real one, as it is in PbTe and Bi₂Te₃."], "structure": {"cell": {"a": 7.418, "b": 17.129, "c": 7.57}, "sites": [["Rb", "8j", 0.2281, 0.3219, 0], ["Ca", "4a", 0, 0, 0.25], ["Pb", "4b", 0.5, 0, 0.25], ["Sb", "8j", 0.2405, 0.1041, 0]], "relaxed_in": "r²SCAN+rVV10", "starting_structure": "a calculated one from the Alexandria database"}, "values": {"filled_shells": {"Rb 4p": {"electrons_per_atom": 6.0, "centre_eV": -12.69, "lower_mark_eV": -12.8, "upper_mark_eV": -12.6}, "Pb 6s": {"electrons_per_atom": 1.9, "centre_eV": -8.25, "lower_mark_eV": -10.5, "upper_mark_eV": -2.3}, "Pb 6p": {"electrons_per_atom": 2.2, "centre_eV": null, "lower_mark_eV": null, "upper_mark_eV": -1.8}, "Sb 5s": {"electrons_per_atom": 1.7, "centre_eV": -8.72, "lower_mark_eV": -10.0, "upper_mark_eV": -6.9}, "Sb 5p": {"electrons_per_atom": 4.3, "centre_eV": -1.89, "lower_mark_eV": -3.4, "upper_mark_eV": -0.8}}, "shares_within_0.3_eV_of_the_valence_band_top_percent": {"Sb 5p": 63, "Pb 6s": 14, "Ca 3d": 10, "Pb 6p": 2, "Sb 5s": 2, "the rest": 9}, "shares_within_0.3_eV_of_the_conduction_band_bottom_percent": {"Pb 6p": 30, "Sb 5p": 20, "Ca 3d": 19, "Sb 5s": 5, "the rest": 25}, "shares_of_the_highest_filled_state_percent": {"Sb 5p": 69, "Pb 6s": 16, "Ca 3d": 7, "Sb 5s": 1, "the rest": 7}, "shares_of_the_lowest_empty_state_percent": {"Pb 6p": 29, "Sb 5p": 28, "Ca 3d": 11, "Sb 5s": 4, "the rest": 28}}, "ground_state": {"method": "r²SCAN+rVV10", "program": "our DFT code", "energy_above_hull_meV_per_atom": 27, "magnetic_order": "none"}, "notes_on_the_results": {"notes": ["Part of Pb 6p lies far down, among the s bands, which pull its lower mark down to −8.3 eV, and can pull its centre too, which comes out at −3.11 eV, so neither is given as a value.", "The highest energy at which Rb 4p holds most of the states is −12.56 eV, and the next band begins 1.85 eV above that."]}, "run_times": {"this_property": ["Our DFT code, r²SCAN+rVV10 single point with density of states, 2 runs (12 atoms, 5×5×5 k-mesh, 8×8×8 k-mesh for the density of states): 23 to 24 s each on 16 vCPUs (AMD EPYC).", "Of these, the runs added for the analysis of the shells (methods run: r²SCAN+rVV10) used 6.1 vCPU-minutes.", "Of these, the runs added for the analysis of the band edges (methods run: r²SCAN+rVV10) used 6.4 vCPU-minutes.", "A calculation may also rest on runs that weren't added for it."]}}